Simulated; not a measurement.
{"formula": "SrCa2InN", "space_group": "P4/mmm", "property": "orbital make-up of the electronic states", "method": {"name": "r²SCAN+rVV10, with Löwdin's projections of the states", "program": "our DFT code", "known_error": "In our tests on 61 crystals, our DFT code and VASP agreed within 0.05 eV on a centre and 1 point on a share nine times in ten, but another choice of orbitals often changes a share by 10 to 60% of itself, and typically moves a centre by 0.1 eV, or by 0.3 for an early metal's d and 0.7 for a metal's p."}, "notes": ["Our DFT code projects the states on free atoms' orbitals, made orthogonal by Löwdin's method, and our own script averages over energy, so counts and shares are approximate.", "A shell's centre is the mean energy of the middle 80% of its filled states, over all its element's atoms, and its marks are the means around their 10% and 90% points. Its count includes its share of the bonds, so a formally empty shell has one too.", "What a shell has below the lowest energy that is counted, as in the 2s bands of N, O and F, is left out, so its count can be short.", "Energies are from the Fermi level, and states are counted down to −12 eV, or −17 for In 5s. A shell may have gaps between its marks, so its centre is a mean and needn't be a level. Weight in a distant band can pull a mark far out, and the centre too.", "Densities of states are of both spins, and are converged to about 5%, except beside narrow peaks and in dips. Those at the Fermi level are averaged over about 0.1 eV, so beside a steep edge they take in its tail.", "The rest of the states lies in shells that aren't named, such as most elements' outer s, or in no orbital, as between the atoms. Most metals' empty p shells aren't projected on, so their neighbours' counts and shares take in part of that weight.", "The empty d shells of Sr and Ca are projected on for the shares, and not for the counts.", "The d shells of Sr and Ca are wide enough to take in part of the neighbours' states, so their weight at the Fermi level can be too high.", "These states are calculated without spin–orbit coupling, which would split In 5p."], "caution": "The crystal's structure or ground state is in some doubt; see the notes after the results.", "structure": {"cell": {"a": 4.891, "c": 5.323}, "sites": [["Sr", "1a", 0, 0, 0], ["Ca", "2e", 0, 0.5, 0.5], ["In", "1c", 0.5, 0.5, 0], ["N", "1b", 0, 0, 0.5]], "relaxed_in": "r²SCAN+rVV10", "starting_structure": "a calculated one from the Alexandria database"}, "values": {"filled_shells": {"In 5s": {"electrons_per_atom": 1.6, "centre_eV": -5.18, "lower_mark_eV": -5.8, "upper_mark_eV": -3.7}, "In 5p": {"electrons_per_atom": 3.1, "centre_eV": -0.88, "lower_mark_eV": -2.2, "upper_mark_eV": -0.2}, "N 2p": {"electrons_per_atom": 4.9, "centre_eV": -1.47, "lower_mark_eV": -2.3, "upper_mark_eV": -0.8}}, "states_at_the_fermi_level_per_eV_per_atom": 0.44, "mean_states_per_eV_per_atom_in_ranges_from_the_fermi_level": {"−1.5 to 0 eV": 0.81, "−0.3 to 0 eV": 0.52, "0 to 0.3 eV": 0.57, "0 to 1.5 eV": 0.28}, "shares_at_the_fermi_level_percent": {"In 5p": 47, "Ca 3d": 21, "Sr 4d": 18, "N 2p": 8, "In 5s": 1, "the rest": 4}, "states_at_the_fermi_level_per_eV_per_atom_of_its_element": {"Sr 4d": 0.4, "Ca 3d": 0.24, "In 5s": 0.017, "In 5p": 1.04, "N 2p": 0.18}}, "ground_state": {"method": "r²SCAN+rVV10", "program": "our DFT code", "energy_above_hull_meV_per_atom": 64, "magnetic_order": "antiferromagnetic"}, "notes_on_the_results": {"notes": ["Within 1.5 eV of the Fermi level the density of states, per eV and atom and averaged over about 0.1 eV, is highest (1.63) at −0.90 eV. It stays above half of that from −1.18 to −0.73 eV. Within 1.5 eV of the Fermi level it is lowest (0.024) at +1.20 eV.", "The remaining notes are on the crystal's structure and ground state.", "Only some starts reach its moments, and DFT often gives such a metal moments that the real one lacks, so this one's may not be real."]}, "run_times": {"this_property": ["Our DFT code, r²SCAN+rVV10 single point with density of states, 2 runs (10 atoms, 196 k-points, 1,274-point k-mesh for the density of states, spin-polarised): 57 to 67 s each on 16 vCPUs (AMD EPYC).", "Of these, the runs added for the analysis of the shells (methods run: r²SCAN+rVV10) used 18 vCPU-minutes.", "Of these, the runs added for the analysis of the Fermi level (methods run: r²SCAN+rVV10) used 15 vCPU-minutes.", "A calculation may also rest on runs that weren't added for it."]}}